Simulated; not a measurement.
{"material": "amorphous Sn₆₂In₃₈ oxide", "family": "amorphous oxide semiconductors", "design": {"base": "In", "second": "Sn", "second_percent": 62, "third": null, "third_percent": 0, "fourth": null, "fourth_percent": 0}, "nominal_atomic_percent": {"In": 13.52, "O": 64.41, "Sn": 22.06}, "method": "One cell of this glass, which learned potentials quenched from the melt and DFT then relaxed. One cell's values scatter about the glass's. Springs kept the hot anions from pairing. So fast a quench leaves more disorder than a real glass has, and the composition may really crystallise or unmix. VASP then calculated the cells in r²SCAN+rVV10 at one k-point, without spin. A cell counts as relaxed if no force is over 0.15 eV/Å. A learned potential proposes how the ions follow a strain or a field, and directions in which it slides are pinned. That can leave one cell's modulus a fifth too high. The moduli are Voigt's averages, an upper bound. Neighbours are counted within 1.32 times the cation's usual distance to its three nearest anions, and their means are over the cations. The mean bond length averages each kind of bond's median. The formation energy is from the elements' crystals and molecules, whose runs had their own cutoff and k-meshes, with no correction. The electrons' responses are plain r²SCAN's. The spectrum is of independent electrons on a finer mesh, with the empty bands raised by HSE06's shift. Tauc's line is fitted where α is 30,000 to 200,000 per cm, and no gap is given where it ends well below the cells' lowest transitions. The index is at 633 nm, from ε∞ in a finite field, with that spectrum's dispersion.", "check_against_measurements": {"summary": "Against measurements on dense films and bulk glasses of oxides and oxynitrides, this method's mean error, and its root-mean-square error in a change, were: density 1% low and 5% (45 cases); Young's modulus 18% low and 21% (29 cases); index 1% high and 3% (34 cases); dielectric constant κ 3% low and 37% (76 cases); Tauc gap 13% low and 23% (31 cases, and 1 with no value). Over amorphous materials of all sorts, they were 1% high and 2% for 50 bond lengths, and 1% high and 13% for 53 coordination numbers. No formation energy or thermal conductivity was compared.", "properties": {"density": {"bar": "met", "least_change_taken_as_resolved": "12%"}, "Young's modulus": {"bar": "missed, with an error in a change of 21% (23% among films), against a bar of 11% and 64% for predicting no change", "least_change_taken_as_resolved": "26%"}, "refractive index": {"bar": "missed, with an error in a change of 4.1% among films, against a bar of 3.5% and 19% for predicting no change", "least_change_taken_as_resolved": "7%"}, "dielectric constant κ": {"bar": "missed, with an error in a change of 37% (45% among films), against a bar of 15% and 90% for predicting no change", "least_change_taken_as_resolved": "57%"}, "mean bond length": {"bar": "missed, with an error in a change of 2.7% among films, against a bar of 2% and 22% for predicting no change", "least_change_taken_as_resolved": "4%"}, "mean coordination number": {"bar": "missed, with an error in a change of 13% (15% among films), against a bar of 10% and 69% for predicting no change", "least_change_taken_as_resolved": "17%"}}}, "atoms_in_the_cell": {"In": 14, "O": 67, "Sn": 23}, "density_g_per_cm3": 6.878, "youngs_modulus_gpa": 115.615, "mean_coordination": 6.027, "mean_bond_length_angstrom": 2.111, "formation_energy_ev_per_atom": -1.761, "bulk_modulus_gpa": 114.959, "shear_modulus_gpa": 43.387, "failures": [], "structure_from_the_learned_potential": {"cubic_cell_side_angstrom": 10.94, "positions_angstrom": {"In": [[3.708, 7.942, 0.649], [4.944, 0.7, 5.828], [0.78, 2.201, 9.019], [3.489, 1.324, 10.584], [4.753, 2.488, 2.452], [9.199, 4.593, 9.653], [6.647, 2.164, 10.386], [7.931, 6.006, 6.795], [3.366, 5.409, 3.335], [1.3, 2.003, 3.291], [7.161, 9.841, 0.626], [0.848, 6.162, 1.065], [2.492, 9.324, 5.307], [7.803, 0.57, 3.857]], "O": [[10.757, 7.972, 1.289], [4.672, 9.155, 2.121], [10.882, 1.765, 4.937], [10.456, 10.615, 1.665], [0.389, 5.282, 2.957], [7.575, 8.515, 2.324], [4.246, 10.242, 4.408], [7.746, 5.067, 2.841], [0.252, 4.193, 9.279], [5.113, 6.667, 2.668], [9.492, 7.258, 5.963], [8.627, 2.954, 10.896], [2.16, 3.766, 4.219], [1.086, 7.89, 4.36], [7.785, 0.543, 1.743], [7.043, 4.18, 6.084], [4.449, 2.684, 6.643], [0.4, 9.178, 9.565], [9.268, 9.972, 7.598], [5.046, 3.537, 9.568], [3.573, 10.219, 7.205], [4.74, 0.761, 1.293], [1.37, 2.733, 7.01], [8.466, 2.586, 3.378], [5.038, 7.977, 8.101], [10.065, 1.621, 7.594], [5.268, 4.23, 3.487], [10.288, 6.659, 8.989], [4.718, 6.271, 10.578], [3.893, 4.34, 1.329], [9.692, 4.497, 4.748], [5.561, 5.727, 7.536], [9.557, 7.218, 3.363], [6.881, 9.727, 4.495], [9.743, 5.428, 0.827], [3.689, 5.415, 5.459], [0.854, 5.263, 6.317], [10.706, 2.641, 1.954], [7.769, 7.628, 8.206], [0.983, 10.039, 6.614], [2.408, 2.992, 10.172], [7.184, 6.355, 0.422], [6.3, 3.23, 1.209], [3.996, 7.878, 5.216], [2.048, 9.32, 1.392], [5.121, 0.764, 9.538], [7.306, 5.086, 9.002], [2.047, 0.948, 1.254], [7.819, 0.342, 9.969], [1.978, 6.092, 10.249], [6.075, 1.754, 4.3], [8.69, 8.586, 10.722], [1.938, 0.399, 9.373], [6.242, 10.732, 7.289], [3.301, 1.532, 3.567], [1.572, 10.488, 3.725], [3.334, 9.23, 9.869], [6.83, 7.154, 5.033], [5.914, 8.807, 10.313], [2.979, 5.037, 8.032], [2.113, 7.581, 7.546], [8.416, 0.855, 5.86], [7.224, 2.418, 8.317], [2.571, 6.758, 1.996], [9.341, 4.501, 7.432], [10.608, 1.0, 10.356], [9.755, 9.886, 4.344]], "Sn": [[5.89, 3.765, 7.743], [9.417, 1.399, 0.925], [10.318, 0.127, 6.036], [10.859, 6.258, 4.751], [7.009, 3.65, 4.237], [8.372, 8.326, 4.552], [1.062, 5.845, 8.356], [3.353, 10.694, 2.505], [9.486, 8.467, 8.915], [5.983, 5.199, 1.588], [8.01, 0.638, 7.91], [0.904, 10.511, 0.155], [2.772, 3.816, 6.159], [8.804, 7.241, 1.352], [0.291, 9.118, 2.899], [1.992, 9.53, 8.349], [3.968, 6.768, 6.915], [5.033, 9.875, 8.735], [10.42, 3.312, 6.295], [6.317, 6.877, 9.427], [9.607, 4.201, 2.639], [3.478, 4.655, 10.232], [5.465, 8.324, 3.853]]}}, "structure_relaxed_by_dft": {"cubic_cell_side_angstrom": 10.931, "positions_angstrom": {"In": [[3.706, 7.929, 0.632], [4.962, 0.672, 5.803], [0.774, 2.208, 9.016], [3.498, 1.349, 10.562], [4.735, 2.495, 2.451], [9.183, 4.605, 9.647], [6.646, 2.167, 10.385], [7.894, 6.001, 6.745], [3.336, 5.404, 3.325], [1.295, 1.987, 3.296], [7.102, 9.846, 0.639], [0.841, 6.165, 1.059], [2.5, 9.303, 5.303], [7.809, 0.56, 3.85]], "O": [[10.747, 7.978, 1.292], [4.698, 9.15, 2.083], [10.869, 1.775, 4.943], [10.459, 10.62, 1.672], [0.396, 5.282, 2.956], [7.554, 8.529, 2.344], [4.257, 10.208, 4.377], [7.738, 5.063, 2.846], [0.248, 4.205, 9.243], [5.105, 6.666, 2.676], [9.499, 7.273, 5.977], [8.627, 2.959, 10.899], [2.146, 3.746, 4.211], [1.097, 7.882, 4.353], [7.785, 0.539, 1.744], [7.058, 4.12, 6.074], [4.448, 2.665, 6.621], [0.395, 9.187, 9.554], [9.257, 9.952, 7.582], [4.992, 3.48, 9.542], [3.578, 10.208, 7.182], [4.754, 0.767, 1.285], [1.361, 2.735, 7.01], [8.474, 2.577, 3.365], [5.044, 7.945, 8.094], [10.049, 1.624, 7.6], [5.255, 4.231, 3.496], [10.293, 6.671, 9.001], [4.722, 6.247, 10.569], [3.87, 4.337, 1.336], [9.678, 4.504, 4.745], [5.588, 5.706, 7.473], [9.543, 7.228, 3.37], [6.875, 9.719, 4.533], [9.729, 5.433, 0.826], [3.652, 5.412, 5.442], [0.838, 5.265, 6.321], [10.707, 2.64, 1.95], [7.776, 7.59, 8.211], [0.985, 10.045, 6.605], [2.371, 3.001, 10.201], [7.174, 6.383, 0.446], [6.288, 3.246, 1.204], [4.026, 7.871, 5.22], [2.051, 9.312, 1.386], [5.129, 0.731, 9.547], [7.246, 5.043, 9.065], [2.061, 0.95, 1.247], [7.827, 0.335, 9.968], [1.98, 6.102, 10.237], [6.07, 1.735, 4.277], [8.667, 8.6, 10.725], [1.954, 0.411, 9.351], [6.25, 10.707, 7.284], [3.304, 1.519, 3.575], [1.577, 10.482, 3.728], [3.328, 9.207, 9.842], [6.846, 7.127, 5.021], [5.907, 8.789, 10.293], [2.992, 5.04, 8.024], [2.115, 7.585, 7.525], [8.399, 0.862, 5.858], [7.217, 2.409, 8.319], [2.565, 6.769, 1.987], [9.295, 4.517, 7.436], [10.604, 0.998, 10.341], [9.754, 9.893, 4.342]], "Sn": [[5.884, 3.748, 7.735], [9.414, 1.394, 0.921], [10.308, 0.141, 6.039], [10.85, 6.26, 4.75], [7.002, 3.631, 4.219], [8.377, 8.333, 4.579], [1.068, 5.859, 8.346], [3.365, 10.682, 2.491], [9.47, 8.467, 8.92], [5.979, 5.21, 1.597], [8.008, 0.635, 7.912], [0.917, 10.509, 0.151], [2.775, 3.791, 6.143], [8.793, 7.258, 1.36], [0.296, 9.121, 2.899], [1.985, 9.532, 8.333], [3.974, 6.748, 6.903], [5.03, 9.85, 8.716], [10.4, 3.333, 6.305], [6.325, 6.866, 9.435], [9.603, 4.198, 2.63], [3.466, 4.648, 10.226], [5.481, 8.319, 3.833]]}}, "run_times": ["melt and quench on the learned potential PET-MAD-S 1.6, 3 runs (101 to 104 atoms): 3,300 to 8,078 s each on 16 vCPUs (AMD EPYC).", "r²SCAN+rVV10 relaxation in VASP, 6 runs (101 to 104 atoms): 597 to 3,002 s each on 16 vCPUs (AMD EPYC, Intel Xeon).", "r²SCAN response to a field in VASP, 4 runs (101 to 104 atoms): 1,452 to 2,084 s each on 16 vCPUs (AMD EPYC, Intel Xeon).", "r²SCAN+rVV10 force constants in VASP, 4 runs (101 to 104 atoms): 841 to 1,407 s each on 16 vCPUs (AMD EPYC, Intel Xeon).", "r²SCAN+rVV10 elastic constants in VASP, 6 runs (101 to 104 atoms): 1,154 to 1,921 s each on 16 vCPUs (AMD EPYC, Intel Xeon).", "HSE06 levels in VASP, 4 runs (101 to 104 atoms): 206 to 450 s each on 16 vCPUs (AMD EPYC, Intel Xeon).", "r²SCAN optical spectrum in VASP, 4 runs (101 to 104 atoms): 1,876 to 2,347 s each on 16 vCPUs (AMD EPYC, Intel Xeon).", "melt and quench on the learned potential PET-MAD-S 1.6, 3 runs (101 to 104 atoms): 8,531 to 8,857 s each on 4 vCPUs (AMD EPYC)."]}